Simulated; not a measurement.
{"film": "amorphous In–Ga–Mg oxide (In:Ga:Mg = 1:1:1)", "defect": "one added H", "series": "Added H atoms in amorphous In–Ga–Mg oxide (In:Ga:Mg = 1:1:1), from site to site", "method": "Plane-wave PAW DFT in our DFT code, at the one k-point (¼, ¼, ¼) and at the film's own fixed lattice. r²SCAN found the structures, with the middle of a smooth cutoff at 330 eV in the searches and then at 540 eV. HSE06, DD-PBE0 and HISS are single points at those structures, at 510 eV. DD-PBE0 has 1/ε∞ = 0.3 of exact exchange, by the film's calculated ε∞, and HISS is a double range-separated hybrid. An even number of electrons was relaxed without spin, and then tested for a lower magnetic state in r²SCAN, but in the hybrids only at saddles with a narrow gap. \"HSE06, relaxed\" is no single point, but has each structure converged again in HSE06. At each charge DFT relaxed starting structures about the site, and for a full shell that stayed there a learned potential proposed more. The lowest form at the site was taken, which needn't be the lowest in the cell. Where hops were searched, it then settled, step by step, into any lower minimum that it reaches with its electrons kept, either over less than 0.2 eV or, if that minimum is no hop away, by a way no higher than its lowest hop. Values are for the settled form unless they say otherwise. H was searched throughout one sphere, of radius 3.5 Å about an O, so its forms lie at different places. At +1 it's a hydroxyl. At −1 it was searched as H⁻ on metal, and separately as a hydroxyl beside two electrons that metals trap within 4.2 Å of the H, and a level takes the lower of those in each method unless it says otherwise. That second search mostly began by drawing two metals together as the O between them made way, or by making room for a lone pair on any Sn, Sb or Ge. It had no learned potential, hops or settling, so how fast its form arises is unknown, and charge 0 wasn't started from it. A formation energy has the Fermi level at the conduction edge, counts O from ½O₂ and H from ½H₂ at rest, and has Kumagai and Oba's correction for a charge's images. A level (q/q′) is the Fermi level at which those charges tie. Levels are counted from the same method's conduction edge in the perfect cell, with its atoms at rest, so a negative one is in the gap and a positive one in the band. That edge is at Γ, from a 2×2×2 mesh. Electrons that spread over more than a quarter of the atoms are the band's, and give no value. Atoms' shares and charges, lengths and harmonic wavenumbers are r²SCAN's. A free energy adds the ideal gas and three modes for each atom that comes or goes, and no other change in the film's vibrations or edges. To see whether the glass itself had relaxed, each full shell's form was undone, with any missing O put back in the best of up to 25 holes. A form one hop away wasn't, and may include such a gain. It's the end of one of the lowest few hops, and others may end lower. A metal counts as bonded to O and to H within 2.65 and 2.45 Å for In, 2.35 and 2.2 Å for Ga and 2.65 and 2.45 Å for Mg. A bond to O is broken or made if it passes that by 0.15 Å on both sides. Coordinates are in Å from the O, the vacant site, the H or the middle of two H.", "film's_making": "The film is modelled by 6 cubic and periodic cells of 154 atoms, with no surface and no hydrogen of their own. They're fully oxidised (In at +3, Ga at +3, Mg at +2), so no cation dopes them, and they have no carriers. A learned potential cooled each from a melt, at 30 K/ps from 1,900 to 700 K, at no pressure. Its cations began mixed at random, and cells so small can't show whether they would separate. r²SCAN relaxed the cells to zero pressure, though a cube keeps a shear stress, mostly of 1 to 2 GPa, and aged them: it put a vacancy (neutral, and +2) or a proton at each O, or a hydride beside each metal atom, relaxed, undid that and relaxed again, and kept forms that were over 0.04 eV lower with no O–O or metal–metal bond. A wider search can still find lower ones. A sputtered or ALD film isn't made so, and its structure may differ.", "known_errors": "A random sample of defects was repeated, across some tens of amorphous oxides of In or Sn with various other cations. At the same structures, 34 r²SCAN levels differed in VASP by 0.03 eV, and 70 formation energies by 0.05 (root mean squares; 2 and 4% of the gap). From each method's conduction edge, 136 levels lay on average 0.53 eV higher in r²SCAN than in the RPA with G₀W₀'s edge, and 0.38 higher in HSE06 (20 and 14% of G₀W₀'s gap). DD-PBE0's and HISS's differed from the RPA's by 2 and 4% of it (root mean squares), though their gaps are 19 and 23% wider. None of those was a one-electron level, or that of a hydroxyl's own search. At 16 sites in ten oxides with other cations than In, Ga and Zn, about 50% more starts were added to r²SCAN's search for a hydroxyl at −1. Fourteen kept their energy within 0.05 eV. One came out 0.09 eV higher, and one 0.74 lower, which lowers its level by about a third of r²SCAN's gap. The following tests are of the same methods in amorphous In–Ga–Zn oxides. At 34 sites r²SCAN's search was repeated with twice the effort and another seed. Of their 60 forms, 49 kept their energy within 0.05 eV. Seven came out lower, by up to 0.4 eV (about 30% of r²SCAN's gap), and four higher, by up to 0.75. Forms in five compositions were relaxed again in cells eight times as large, in r²SCAN at the lower cutoff and with no new search. Some bare vacancies then gave their electrons to the band, and fell by 0.4 to 1.5 eV (30% of r²SCAN's gap or more), so the small cell can hold forms that a film wouldn't. They were all three neutral ones whose filled level lay within 0.3 eV of the conduction edge, three of 13 from there to 0.7, and seven of nine at +1 within 0.6, but none of 13 deeper forms. With electrons kept at the defect, 39 levels moved by 0.05 eV (root mean square; 4% of that gap), and 81 formation energies by 0.06, but 20 others, in which more than five atoms move over 0.5 Å, by 0.18 (15%). Those tests were made before the hydroxyl was searched at −1. With about twice the starts its energy stayed within 0.05 eV at 17 of 24 sites, fell at six, by up to 0.3 eV (about 25% of r²SCAN's gap), and rose at one, by 0.4. A site then also starts from the whole cell's other minima, which lowered about one in eight, by a median of 0.3 eV and up to 1.2. Others may be missed by as much. In cells eight times as large, 20 forms with two electrons trapped beside one H were relaxed again too. Five of the nine whose filled level lay over r²SCAN's conduction edge or within 0.3 eV of it gave them to the band, but none of 11 deeper ones. With their electrons kept, their levels moved by 0.05 eV (root mean square; 3% of r²SCAN's gap). With the hydroxyl, 13 r²SCAN levels differed in VASP by 0.02 eV (2% of the gap), and 11 lay on average 0.57 eV over the RPA's, HSE06's 0.36 over, DD-PBE0's 0.04 under and HISS's 0.06 over (19, 12, 1 and 2% of G₀W₀'s gap). The correction for images puts its whole charge at the H, which by a model of two point charges lowers its level by about 0.02 eV.", "lab_check": "Nothing that this method gives for defects in this film has been checked against measurements. Against six measured amorphous oxides with Sn or Mg, HSE06's gaps were on average 31% too narrow, and HISS's and DD-PBE0's 12 and 15% off (root mean squares). What follows is of the same method in oxides of In, Ga and Zn alone. We found no measured thermodynamic level or formation energy of this defect in an amorphous film, so those and their trends with composition are unchecked. r²SCAN and HSE06 make H a shallow donor in crystalline ZnO, In₂O₃ and β-Ga₂O₃, as H or muonium is observed to be, while DD-PBE0 and HISS put its (+1/−1) level 0.3 eV under β-Ga₂O₃'s conduction edge. In dense amorphous InGaZnO₄ each method makes the lowest H⁺ stabler than the lowest H⁻ up to the conduction edge, in all eight cells, and in HSE06 no neutral atom was stable at any of 58 sites, as measured carriers and muons imply. A hydroxyl beside two trapped electrons, which was searched after that check, is stabler than the cell's lowest H⁺ at the edge in one of them in DD-PBE0 and HISS, and in none in r²SCAN or HSE06. With no bar set, H⁻'s filled level there (at the 50 or so sites where it stood out from the valence band) was on average 27% shallower in HSE06 than a measured state that grows with H but may be OH's, and 3 to 6% deeper in HISS and DD-PBE0. Five of hydrogen's harmonic wavenumbers in crystalline ZnO and In₂O₃ were 5.3% from measured ones in r²SCAN (root mean square, with the stretches' anharmonicity taken out), which just misses our bar of 5%. HSE06's gap of amorphous InGaZnO₄ is 21% under measured ones, and DD-PBE0's and HISS's are 8 to 9% over.", "cell": {"atoms": "In22 Ga22 Mg22 O88", "side_Å": 12.36, "film's_density_g/cm³": 5.2}, "site": "cell 3, site 107, an O that was chosen at random, apart from its cell's others", "cell's_gap_eV": {"r²SCAN": 1.84, "HSE06": 2.85, "DD-PBE0": 4.04, "HISS": 3.78, "HSE06, relaxed": 2.89}, "calculated_static_permittivity_in_the_correction": 12.0, "charges": [{"charge": "+1", "starting_structures": "58, of which 9 went to another place or bonding", "hydrogen_is": "a hydroxyl", "hydrogen": [{"nearest_O_Å": 0.982, "next_O_Å": 1.89, "between_those_O_Å": 2.68, "nearest_O's_metals": "Mg at 2.10 Å (5 O), In at 2.12 Å (6 O), Mg at 2.34 Å (5 O)", "Bader_charge_e": 0.59}], "from_the_chosen_site_Å": 3.45, "film's_change": {"furthest_move": "In by 0.99 Å", "move_over_0.5_Å": "1 In and 1 O", "bonds_broken": "1 In–O", "bonds_made": "2 In–O"}, "atoms_within_3.5_Å_xyz": "H 0.00 0.00 0.00; O -0.74 -0.31 -0.56; O 0.58 1.67 0.67; Mg -0.59 1.99 -0.97; In -2.30 -0.54 0.86; O -0.17 -1.66 1.95; Mg -0.57 -1.97 -1.84; In 1.90 -1.27 1.73; O 1.31 -1.55 -2.42; O 0.65 1.81 -2.51; O -2.38 1.81 1.03; Mg -0.67 2.27 2.12; Ga 0.91 0.10 -3.13; O 3.19 -1.08 0.08; In 2.63 1.96 1.00; O -0.33 -3.39 -0.49", "H's_wavenumbers_cm⁻¹": [3410, 1005, 772], "formation_energy_eV": {"r²SCAN": -0.9, "HSE06": -0.66, "DD-PBE0": -0.17, "HISS": -0.31, "HSE06, relaxed": -0.61}, "of_which_the_images'_correction_in_r²SCAN_eV": 0.12, "to_add_for_a_free_energy_eV": {"for its H, against 0.05 bar of H₂": {"100 °C": 0.44}}}, {"charge": "0", "searched_without": "any start from the hydroxyl beside trapped electrons, which with one electron may be a form too, and the lowest", "starting_structures": "2, of which 1 trapped their charge elsewhere in the film and 1 gave electrons to the conduction band", "no_form": "r²SCAN found none here, and the hybrids weren't tried."}, {"charge": "−1", "searched_as": "H⁻ on metal", "starting_structures": "45, of which 4 went to another place or bonding and 5 gave electrons to the conduction band", "hydrogen_is": "H on metal", "hydrogen": [{"nearest_O_Å": 2.612, "its_metals": "In at 1.91 Å (5 O), In at 2.05 Å (5 O)", "Bader_charge_e": -0.47}], "from_the_chosen_site_Å": 3.11, "film's_change": {"furthest_move": "O by 1.18 Å", "move_over_0.5_Å": "2 O and 1 Ga", "bonds_made": "1 In–O and 1 Mg–O"}, "atoms_within_3.5_Å_xyz": "H 0.00 0.00 0.00; In -0.09 1.73 -0.80; In 1.55 -1.30 0.31; O 0.87 -1.74 -1.74; O 1.43 -0.56 2.27; O 1.35 2.31 0.65; O 1.34 1.19 -2.22; O -2.92 -0.19 -0.04; O -1.67 2.51 0.66; O 0.21 -3.07 0.39; Ga 0.87 -0.38 -3.02; O -1.06 0.89 2.85; O -1.81 1.79 -2.08; In -2.75 0.90 1.66; In -0.05 2.51 2.20; Ga -0.46 -3.07 -1.37", "H's_wavenumbers_cm⁻¹": [1309, 800, 726], "highest_filled_Kohn–Sham_level_with_over_8%_on_H,_where_near_or_over_the_valence_edge_eV": {"r²SCAN": -1.7, "HSE06": -2.57, "DD-PBE0": -3.7, "HISS": -3.36, "HSE06, relaxed": -2.62}, "formation_energy_eV": {"r²SCAN": 0.93, "HSE06": 0.8, "DD-PBE0": 0.28, "HISS": 0.44, "HSE06, relaxed": 0.76}, "of_which_the_images'_correction_in_r²SCAN_eV": 0.12, "a_lower_form_one_hop_away": {"hop": "H moves among the metals", "barrier_in_r²SCAN_eV": 0.75, "formation_energy_eV": {"r²SCAN": 0.77, "HSE06": 0.7, "DD-PBE0": 0.22, "HISS": 0.41, "HSE06, relaxed": 0.67}}, "to_add_for_a_free_energy_eV": {"for its H, against 0.05 bar of H₂": {"100 °C": 0.29}}}, {"charge": "−1", "searched_as": "a hydroxyl beside two trapped electrons", "starting_structures": "91, of which 24 went to another place or bonding, 21 gave electrons to the conduction band and 6 trapped their charge elsewhere in the film, but the structure given came from a search of the whole cell, whose runs are in that one's record", "hydrogen_is": "a hydroxyl", "hydrogen": [{"nearest_O_Å": 0.988, "next_O_Å": 1.8, "between_those_O_Å": 2.69, "nearest_O's_metals": "Mg at 2.07 Å (5 O), In at 2.11 Å (5 O), Mg at 2.62 Å (6 O)", "Bader_charge_e": 0.6}], "trapped_electrons": {"of_the_highest_filled_level": "In with 4 O has 21% (and gains 0.67 e), Ga with 4 O has 17% (and gains 0.48 e)", "closest_of_those_metals": "In–Ga at 2.61 Å, against 3.46 in the perfect film"}, "from_the_chosen_site_Å": 3.49, "film's_change": {"furthest_move": "O by 1.53 Å", "move_over_0.5_Å": "3 O, 2 In and 2 Mg", "bonds_broken": "3 In–O and 2 Mg–O", "bonds_made": "2 In–O, 1 Ga–O and 2 Mg–O"}, "atoms_within_3.5_Å_xyz": "H 0.00 0.00 0.00; O -0.68 -0.51 -0.50; O 0.59 1.59 0.60; Mg -0.56 2.06 -0.99; In -2.11 -1.28 0.85; In 1.76 -1.19 1.65; Mg -0.51 -2.01 -1.92; Mg -0.82 1.81 2.09; O -1.92 -0.03 2.50; O 0.65 1.78 -2.57; O 1.35 -1.58 -2.52; O 3.13 -1.09 0.01; Ga -0.35 -0.98 3.19; Ga 0.84 0.06 -3.25; In 2.64 1.97 0.90; O -0.57 -3.38 -0.46; O -2.27 2.48 0.86", "H's_wavenumbers_cm⁻¹": [3235, 1025, 803], "trapped_electrons'_Kohn–Sham_level_eV": {"r²SCAN": -0.61, "HSE06": -1.2, "DD-PBE0": -2.23, "HISS": -1.73}, "formation_energy_eV": {"r²SCAN": 0.14, "HSE06": 0.03, "DD-PBE0": -0.4, "HISS": -0.12}, "of_which_the_images'_correction_in_r²SCAN_eV": 0.09}], "level_(+1/−1)_from_the_conduction_edge_eV": {"r²SCAN": 0.52, "HSE06": 0.34, "DD-PBE0": -0.11, "HISS": 0.1}, "that_level_with_each_form_at_−1_eV": {"searched as H⁻ on metal": {"r²SCAN": 0.91, "HSE06": 0.73, "DD-PBE0": 0.23, "HISS": 0.38, "HSE06, relaxed": 0.69}, "searched as a hydroxyl beside two trapped electrons": {"r²SCAN": 0.52, "HSE06": 0.34, "DD-PBE0": -0.11, "HISS": 0.1}}, "that_level_with_the_lower_forms_one_hop_away_eV": {"r²SCAN": 0.52, "HSE06": 0.34, "DD-PBE0": -0.11, "HISS": 0.1}, "stable_charge_at_the_conduction_edge,_before_any_hop": {"r²SCAN": "+1", "HSE06": "+1", "DD-PBE0": "−1", "HISS": "+1"}, "those_methods_agree_on_it": false, "notes": ["In the second form at −1, relaxing in HSE06 led to another structure, with a move of 0.6 Å, so that has no value.", "In the second form at −1, the film doesn't go back once the defect is undone, but in r²SCAN stays 0.58 eV over where it began."], "note_on_the_runs": "A run of rough relaxations has up to four, with the time of all and the steps of the longest.", "run_times": ["rough r²SCAN relaxations of a search, in our DFT code, 57 runs (154 to 155 atoms): 71 to 1,995 s each on 4 vCPUs (AMD EPYC, AMD EPYC 9755, Intel Xeon).", "relaxations with a learned potential, and not DFT, 2 runs (155 atoms): 5 to 7 s each on one shared H100.", "r²SCAN relaxation and single point, in our DFT code, 6 runs (154 to 155 atoms): 150 to 315 s each on 8 vCPUs (AMD EPYC, AMD EPYC 9755, Intel Xeon).", "single points in HSE06, DD-PBE0, HISS, with the search for lower states, in our DFT code, 3 runs (154 to 155 atoms): 36 to 38 s each on one H100.", "HSE06 relaxation and single point, in our DFT code, 3 runs (154 to 155 atoms): 21 to 26 s each on one H100.", "r²SCAN force constants by finite differences, in our DFT code, 3 runs (155 atoms): 206 to 384 s each on 8 vCPUs (AMD EPYC 9755).", "single points in HSE06, DD-PBE0, HISS, with the search for lower states, in our DFT code (155 atoms): 889 s on 16 vCPUs (AMD EPYC 9755).", "HSE06 relaxation and single point, in our DFT code (155 atoms): 615 s on 16 vCPUs (AMD EPYC 9755).", "the molecule H₂ in each method, in our DFT code (2 atoms): 104 s on 8 vCPUs (AMD EPYC).", "single points in r²SCAN, HSE06, DD-PBE0, HISS, with the search for lower states, in our DFT code (154 atoms): 2,891 s on 32 vCPUs (Intel Xeon).", "single points in HSE06, with the search for lower states, in our DFT code (154 atoms): 749 s on 32 vCPUs (AMD EPYC)."]}